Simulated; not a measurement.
{"material": "amorphous SiO₂/largely crystalline HfO₂ with an oxide layer of 50% Al and 50% Ta, at 10.9×10¹⁴ cations/cm²", "family": "thinner and thicker dipole layers between amorphous silica and largely crystalline hafnia", "design": {"dopant": "Ta", "codopant": "Al", "share": 50, "cations": 12}, "added_cations_1e14_per_cm2": {"Al": 5.44, "Ta": 5.44}, "method": "Learned potentials made this structure. NEP89 quenched the two films, and PET-MAD relaxed them, and then, with every mass set to 25 u, melted the middle of the stack at 5000 K, held it at 3200 K for 4.5 ps, cooled it to 1400 K in 9 ps and then to 100 K, and relaxed it. r²SCAN at 500 eV (PAW, Γ point, dipole correction) then relaxed it for up to 12 steps, towards 0.12 eV/Å. Atoms tagged 0 stayed where the potentials put them, and those tagged 2 moved as one body. The undoped stacks' and crystalline oxides' values were calculated beforehand in the DFT code, with the same PAW files. A threshold shift is the vacuum step of a blank, which is the same stack with a layer of HfO₂, less this stack's. The blank's layer has as many cations as this one. What HSE06 adds to the blank is taken from a blank with eight. No cell was tested for whether bonds still join the silica to the hafnia.", "check_against_measurements": "At this dose the method failed its check. With La, Al and Y, mean shifts from the blank were 0.37 V off, where predicting no shift gives 0.29, though the three came out in the measured order. From the stack with no layer, which wasn't the check's zero, they were 0.20 V off. The measured values were interpolated or scaled from other doses, and the other elements and quantities are unchecked at this one. Measured with Al alone, in other stacks: +40 mV for each 10¹⁴/cm² (Suarez-Segovia et al., IEEE Electron Device Letters), and +0.12 V for 0.56 nm of its oxide (Zheng et al., IEEE Transactions on Electron Devices, 2022). Measured with Ta alone, in other stacks: about +0.1 V from a cap of unknown dose (Sato et al., VLSI Symposium 2008).", "limits": "There is no silicon channel, gate metal or fixed charge, and the layer was put at the interface by hand. The potentials have no explicit long-range electrostatics. PET-MAD's energies favour large dipoles more than r²SCAN's do, so it probably exaggerates differences between layers. The slab's free faces can set its gap. The melt's height is fixed by an assumed volume for each oxide, which the added thickness mostly repeats.", "note": "This is one small glass. Its step scatters from glass to glass by 0.6 to 1.2 V, depending on the layer, so only the mean of many is a prediction. A state's shares are as the DFT code divides it among the atoms, and another division would give other shares.", "zero_of_the_shifts": "The blank only adds HfO₂ to HfO₂, which should shift nothing, yet its vacuum step lies 0.41 ± 0.05 V from that of the stack with no layer, for an unknown cause. So the zero of these shifts is unsure by about that much, and those from the blank were mostly more negative than the measured ones.", "threshold_shift_of_all_cells_V": {"mean": 0.024, "standard_error": 0.073, "cells": 128, "mean_from_the_stack_with_no_layer": 0.434}, "r2SCAN": {"vacuum_step_hafnia_less_silica_eV": -1.31, "slab_gap_eV": 4.119, "highest_filled_state_shares": {"O": 0.95, "Si": 0.0, "Hf": 0.05, "Ta": 0.0, "Al": 0.0}, "lowest_empty_state_shares": {"O": 0.42, "Si": 0.0, "Hf": 0.51, "Ta": 0.06, "Al": 0.0}, "threshold_shift_V": -0.621, "largest_force_left_eV_per_angstrom": 0.114, "dopants": {"Al": {"effective_coordination_number": 4.09, "oxygen_bond_angstrom": 1.774, "share_of_its_oxygens_on_Si": 0.22, "share_of_its_oxygens_on_Hf": 0.35}, "Ta": {"effective_coordination_number": 4.66, "oxygen_bond_angstrom": 1.914, "share_of_its_oxygens_on_Si": 0.12, "share_of_its_oxygens_on_Hf": 0.38}}, "Si_O_Si_bridges": 45, "oxygens_on_one_Si": 6, "O_O_bonds": 0}, "structure_from_the_learned_potentials": {"cell_angstrom": [10.5, 10.5, 30.0], "elements": "O O O Si O Si O Si O O O Si Si O Si O Si O O Si O O O Si Si O O O Si Si O Si O Si O Si O Si O Si O O Si O Si O O O O Si O O O O O O O O O O Si O Si O Si O O O O O Si O O O O O Hf O Hf Hf Hf Hf O O O O Hf O O Hf O O Hf O O Hf O O Hf O O O Hf O O O O Hf O Hf Hf O O O Hf O Hf O Hf O Hf O O Hf O O O O O O O O O O Hf Hf O Hf O Hf O O Hf O Ta Ta O O Al Al O O O O O O Al O O O O O Ta O Ta O O Ta O O Al O O O O Al Al O O Ta", "tags": "000101100101110000010110110111000110101010011011010010101100001101010001111121112211212122222212221121112121221222111212111222212112112122122112111111111111111111111111111111111111", "positions_angstrom": [[5.747, 2.725, 7.405], [1.735, 3.892, 5.436], [0.318, 4.396, 7.582], [6.242, 3.115, 8.855], [6.294, 5.914, 7.265], [4.937, 3.985, 11.291], [1.536, 3.732, 10.019], [0.259, 4.372, 5.955], [9.318, 0.576, 5.174], [5.652, 5.382, 14.783], [5.131, 6.697, 5.169], [9.545, 9.636, 10.298], [0.77, 4.896, 9.075], [2.051, 2.088, 12.421], [8.843, 1.992, 5.834], [10.344, 5.91, 5.552], [7.461, 5.685, 8.367], [9.013, 8.357, 5.814], [1.593, 8.544, 7.538], [6.637, 9.027, 10.714], [6.5, 4.325, 5.214], [5.486, 8.796, 9.623], [9.663, 9.655, 11.869], [5.953, 2.95, 5.816], [1.489, 7.949, 9.028], [6.695, 7.78, 11.782], [3.918, 0.04, 8.401], [10.038, 5.31, 10.066], [10.153, 5.841, 11.596], [4.146, 8.931, 8.77], [9.634, 3.344, 5.345], [9.035, 6.769, 6.016], [1.346, 0.962, 8.207], [1.928, 3.545, 11.621], [6.459, 2.605, 14.397], [6.416, 5.857, 5.635], [0.164, 8.576, 9.7], [2.049, 9.017, 6.056], [6.642, 1.763, 9.636], [10.226, 0.905, 8.238], [7.201, 6.376, 9.776], [4.352, 7.884, 7.508], [3.193, 3.701, 6.164], [1.566, 6.312, 8.954], [7.111, 6.254, 11.388], [0.735, 9.336, 5.198], [2.888, 8.446, 9.698], [5.98, 5.142, 11.795], [9.304, 1.963, 7.404], [6.501, 1.466, 11.216], [8.743, 6.346, 7.589], [9.842, 10.011, 7.511], [0.65, 4.497, 12.345], [4.4, 3.028, 5.251], [8.032, 9.179, 9.906], [3.531, 5.275, 6.645], [5.068, 3.912, 9.667], [3.4, 4.248, 11.773], [7.236, 1.981, 5.499], [2.794, 10.474, 6.163], [9.833, 9.723, 5.911], [7.792, 6.409, 5.061], [2.45, 0.694, 13.351], [7.906, 1.873, 11.928], [3.943, 6.858, 6.271], [9.782, 0.672, 9.76], [7.516, 4.09, 8.684], [0.467, 7.133, 12.009], [2.828, 7.73, 5.458], [3.059, 2.506, 7.286], [2.815, 0.906, 7.516], [6.24, 10.404, 11.504], [1.388, 0.556, 20.465], [1.034, 3.398, 15.047], [7.63, 5.68, 19.179], [10.454, 6.493, 17.336], [0.403, 5.645, 24.509], [2.714, 5.733, 20.936], [5.925, 4.91, 18.36], [1.721, 2.259, 19.458], [2.154, 8.309, 23.404], [7.402, 5.646, 24.509], [1.222, 8.609, 16.538], [6.595, 0.534, 18.859], [7.404, 6.898, 22.925], [5.729, 3.083, 21.318], [9.152, 8.309, 23.407], [2.88, 7.218, 18.636], [7.401, 4.174, 23.121], [5.65, 3.058, 23.411], [0.402, 9.424, 23.121], [9.151, 4.498, 24.936], [7.404, 0.393, 24.515], [7.4, 1.647, 22.933], [3.795, 9.665, 16.383], [0.403, 0.392, 24.515], [5.657, 9.746, 24.936], [2.152, 4.496, 24.938], [8.801, 4.131, 19.858], [2.11, 3.348, 21.251], [7.405, 9.427, 23.118], [5.24, 5.78, 20.231], [7.187, 1.496, 20.781], [5.524, 6.442, 17.196], [5.647, 1.69, 24.887], [5.691, 8.01, 21.32], [2.151, 6.938, 24.876], [0.729, 5.406, 21.155], [5.652, 6.941, 24.879], [3.901, 5.645, 24.507], [4.058, 4.016, 20.682], [3.899, 4.172, 23.119], [9.15, 9.744, 24.939], [9.154, 1.688, 24.887], [0.276, 9.401, 20.786], [9.072, 8.342, 21.329], [5.243, 9.785, 17.957], [2.15, 1.686, 24.89], [8.489, 9.902, 18.497], [5.65, 4.5, 24.933], [3.752, 0.174, 21.081], [0.582, 7.148, 20.081], [3.613, 1.814, 19.928], [2.15, 3.055, 23.414], [0.402, 6.897, 22.924], [3.903, 6.898, 22.924], [2.155, 9.743, 24.934], [5.512, 0.902, 16.625], [9.155, 6.939, 24.881], [7.319, 8.45, 19.121], [9.144, 5.588, 21.18], [0.402, 1.645, 22.932], [8.936, 0.29, 20.242], [0.031, 9.224, 18.801], [9.15, 3.058, 23.413], [3.886, 7.343, 20.507], [3.899, 1.646, 22.932], [5.655, 8.309, 23.405], [7.314, 2.911, 19.07], [3.905, 0.393, 24.514], [3.907, 9.425, 23.12], [8.78, 2.829, 21.307], [7.491, 7.156, 20.691], [0.402, 4.172, 23.122], [6.156, 7.031, 15.518], [9.886, 7.507, 15.646], [9.028, 9.126, 16.584], [6.25, 8.871, 16.543], [8.546, 10.487, 15.582], [0.416, 8.807, 12.687], [4.101, 9.349, 19.554], [8.266, 0.991, 17.049], [4.074, 0.461, 13.717], [10.228, 8.71, 14.294], [9.4, 1.117, 14.563], [5.357, 2.486, 11.792], [2.098, 10.124, 16.332], [6.354, 3.545, 16.863], [5.236, 8.292, 14.369], [1.932, 0.827, 14.95], [2.289, 8.714, 21.324], [1.886, 0.987, 17.465], [5.276, 10.122, 14.977], [3.842, 3.146, 15.58], [1.1, 7.606, 18.265], [7.079, 10.496, 14.538], [1.855, 3.455, 17.77], [2.2, 2.588, 16.202], [8.03, 6.952, 15.39], [5.642, 0.34, 21.329], [6.802, 1.904, 17.554], [8.981, 3.827, 13.899], [4.264, 3.965, 18.764], [0.072, 6.068, 14.672], [8.574, 5.876, 12.036], [5.488, 3.71, 15.327], [0.077, 4.454, 14.128], [0.264, 4.019, 19.681], [1.83, 9.868, 12.737], [8.137, 2.219, 13.756]]}, "structure_after_r2SCAN": {"cell_angstrom": [10.5, 10.5, 30.0], "elements": "O O O Si O Si O Si O O O Si Si O Si O Si O O Si O O O Si Si O O O Si Si O Si O Si O Si O Si O Si O O Si O Si O O O O Si O O O O O O O O O O Si O Si O Si O O O O O Si O O O O O Hf O Hf Hf Hf Hf O O O O Hf O O Hf O O Hf O O Hf O O Hf O O O Hf O O O O Hf O Hf Hf O O O Hf O Hf O Hf O Hf O O Hf O O O O O O O O O O Hf Hf O Hf O Hf O O Hf O Ta Ta O O Al Al O O O O O O Al O O O O O Ta O Ta O O Ta O O Al O O O O Al Al O O Ta", "tags": "000101100101110000010110110111000110101010011011010010101100001101010001111121112211212122222212221121112121221222111212111222212112112122122112111111111111111111111111111111111111", "positions_angstrom": [[5.747, 2.725, 7.405], [1.735, 3.892, 5.436], [0.318, 4.396, 7.582], [6.225, 3.134, 8.863], [6.294, 5.914, 7.265], [4.896, 4.029, 11.285], [1.463, 3.814, 10.077], [0.259, 4.372, 5.955], [9.318, 0.576, 5.174], [5.366, 5.652, 14.884], [5.131, 6.697, 5.169], [9.523, 9.666, 10.311], [0.73, 4.95, 9.082], [1.913, 2.286, 12.529], [8.843, 1.992, 5.834], [10.344, 5.91, 5.552], [7.461, 5.685, 8.367], [9.013, 8.357, 5.814], [1.593, 8.544, 7.538], [6.597, 9.063, 10.72], [6.5, 4.325, 5.214], [5.482, 8.806, 9.602], [9.611, 9.723, 11.879], [5.953, 2.95, 5.816], [1.474, 7.978, 9.036], [6.618, 7.809, 11.777], [3.918, 0.04, 8.401], [10.025, 5.44, 10.075], [10.134, 5.996, 11.602], [4.138, 8.934, 8.766], [9.634, 3.344, 5.345], [9.035, 6.769, 6.016], [1.346, 0.962, 8.207], [1.856, 3.704, 11.683], [6.262, 2.958, 14.469], [6.416, 5.857, 5.635], [0.145, 8.605, 9.705], [2.049, 9.017, 6.056], [6.622, 1.801, 9.676], [10.226, 0.905, 8.238], [7.182, 6.386, 9.769], [4.352, 7.884, 7.508], [3.193, 3.701, 6.164], [1.556, 6.344, 8.936], [7.077, 6.298, 11.383], [0.735, 9.336, 5.198], [2.879, 8.461, 9.698], [5.982, 5.148, 11.799], [9.304, 1.963, 7.404], [6.428, 1.5, 11.252], [8.743, 6.346, 7.589], [9.842, 10.011, 7.511], [0.605, 4.694, 12.403], [4.4, 3.028, 5.251], [8.006, 9.211, 9.933], [3.531, 5.275, 6.645], [5.049, 3.947, 9.659], [3.364, 4.344, 11.768], [7.236, 1.981, 5.499], [2.794, 10.474, 6.163], [9.833, 9.723, 5.911], [7.792, 6.409, 5.061], [2.264, 0.914, 13.484], [7.779, 1.911, 12.047], [3.943, 6.858, 6.271], [9.772, 0.69, 9.755], [7.516, 4.09, 8.684], [0.432, 7.283, 12.07], [2.828, 7.73, 5.458], [3.059, 2.506, 7.286], [2.815, 0.906, 7.516], [6.165, 10.432, 11.501], [0.93, 0.827, 20.567], [0.788, 3.653, 15.168], [7.194, 5.944, 19.356], [10.107, 6.76, 17.415], [-0.055, 5.905, 24.664], [2.285, 5.997, 21.093], [5.522, 5.177, 18.485], [1.28, 2.54, 19.598], [1.696, 8.57, 23.56], [6.944, 5.906, 24.664], [0.898, 8.886, 16.705], [6.188, 0.781, 19.019], [6.945, 7.158, 23.081], [5.286, 3.357, 21.478], [8.694, 8.569, 23.563], [2.488, 7.473, 18.792], [6.942, 4.434, 23.277], [5.191, 3.318, 23.567], [-0.057, 9.685, 23.277], [8.693, 4.758, 25.092], [6.946, 0.654, 24.67], [6.942, 1.908, 23.089], [3.489, 9.902, 16.514], [-0.056, 0.653, 24.671], [5.199, 10.007, 25.092], [1.694, 4.756, 25.094], [8.359, 4.389, 20.031], [1.636, 3.643, 21.393], [6.947, 9.687, 23.273], [4.805, 6.058, 20.369], [6.748, 1.743, 20.938], [5.198, 6.704, 17.296], [5.189, 1.95, 25.043], [5.247, 8.284, 21.48], [1.692, 7.198, 25.032], [0.304, 5.631, 21.306], [5.194, 7.201, 25.034], [3.443, 5.906, 24.663], [3.633, 4.286, 20.821], [3.441, 4.433, 23.274], [8.692, 10.005, 25.095], [8.696, 1.948, 25.043], [-0.173, 9.679, 20.943], [8.622, 8.59, 21.472], [4.89, 9.991, 18.124], [1.692, 1.946, 25.045], [8.087, 10.12, 18.638], [5.192, 4.76, 25.089], [3.308, 0.444, 21.228], [0.156, 7.354, 20.199], [3.159, 2.116, 20.128], [1.692, 3.316, 23.569], [-0.056, 7.158, 23.079], [3.444, 7.158, 23.079], [1.697, 10.004, 25.09], [5.176, 1.149, 16.783], [8.696, 7.199, 25.036], [6.841, 8.716, 19.259], [8.723, 5.819, 21.357], [-0.056, 1.906, 23.087], [8.503, 0.518, 20.387], [-0.394, 9.454, 18.963], [8.692, 3.318, 23.568], [3.445, 7.607, 20.671], [3.441, 1.907, 23.087], [5.197, 8.57, 23.56], [6.872, 3.166, 19.242], [3.446, 0.653, 24.67], [3.449, 9.686, 23.276], [8.332, 3.076, 21.468], [7.029, 7.416, 20.854], [-0.056, 4.433, 23.277], [5.866, 7.295, 15.622], [9.606, 7.757, 15.723], [8.721, 9.382, 16.688], [5.953, 9.139, 16.683], [8.235, 10.8, 15.793], [0.333, 8.944, 12.787], [3.696, 9.627, 19.7], [7.91, 1.252, 17.267], [3.878, 0.731, 13.856], [10.089, 8.9, 14.368], [9.141, 1.401, 14.802], [5.255, 2.512, 11.785], [1.795, 10.382, 16.461], [6.035, 3.805, 17.002], [4.966, 8.563, 14.49], [1.7, 1.07, 15.057], [1.835, 8.988, 21.472], [1.562, 1.247, 17.576], [5.014, 10.382, 15.15], [3.582, 3.419, 15.712], [0.708, 7.86, 18.417], [6.808, 10.817, 14.705], [1.513, 3.713, 17.897], [1.936, 2.846, 16.34], [7.737, 7.242, 15.455], [5.19, 0.622, 21.489], [6.418, 2.162, 17.732], [8.839, 3.995, 13.825], [3.891, 4.21, 18.903], [-0.242, 6.278, 14.763], [8.556, 6.012, 12.028], [5.23, 3.979, 15.434], [-0.116, 4.683, 14.175], [-0.188, 4.248, 19.804], [1.695, 10.066, 12.864], [7.916, 2.428, 13.849]]}, "run_times": ["melt and quench of 2 cells with the learned potential PET-MAD, 64 runs (180 atoms): 3,320 to 6,117 s each on 4 vCPUs (AMD EPYC, Intel Xeon).", "r²SCAN relaxation, 128 runs (180 atoms): 128 to 906 s each on 16 vCPUs (AMD EPYC, Intel Xeon).", "HSE06 single point, 4 runs (180 atoms): 454 to 671 s each on 16 vCPUs (AMD EPYC)."]}